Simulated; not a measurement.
{"material": "amorphous Si₉₁Al₉ oxynitride with 84% N", "family": "silicate glasses and oxynitrides", "design": {"base": "Si", "second": "Al", "second_percent": 9, "third": null, "third_percent": 0, "fourth": null, "fourth_percent": 0, "nitrogen": 84}, "nominal_atomic_percent": {"Al": 3.79, "N": 48.66, "O": 9.27, "Si": 38.29}, "method": "One cell of this glass, which learned potentials quenched from the melt and DFT then relaxed. One cell's values scatter about the glass's. Springs kept the hot anions from pairing. So fast a quench leaves more disorder than a real glass has, and the composition may really crystallise or unmix. VASP then calculated the cells in r²SCAN+rVV10 at one k-point, without spin. A cell counts as relaxed if no force is over 0.15 eV/Å. A learned potential proposes how the ions follow a strain or a field, and directions in which it slides are pinned. That can leave one cell's modulus a fifth too high. The moduli are Voigt's averages, an upper bound. Neighbours are counted within 1.32 times the cation's usual distance to its three nearest anions, and their means are over the cations. The mean bond length averages each kind of bond's median. The formation energy is from the elements' crystals and molecules, whose runs had their own cutoff and k-meshes, with no correction. The electrons' responses are plain r²SCAN's. The spectrum is of independent electrons on a finer mesh, with the empty bands raised by HSE06's shift. Tauc's line is fitted where α is 30,000 to 200,000 per cm, and no gap is given where it ends well below the cells' lowest transitions. The index is at 633 nm, from ε∞ in a finite field, with that spectrum's dispersion.", "check_against_measurements": {"summary": "Against measurements on dense films and bulk glasses of oxides and oxynitrides, this method's mean error, and its root-mean-square error in a change, were: density 1% low and 5% (45 cases); Young's modulus 18% low and 21% (29 cases); index 1% high and 3% (34 cases); dielectric constant κ 3% low and 37% (76 cases); Tauc gap 13% low and 23% (31 cases, and 1 with no value). Over amorphous materials of all sorts, they were 1% high and 2% for 50 bond lengths, and 1% high and 13% for 53 coordination numbers. No formation energy or thermal conductivity was compared.", "properties": {"density": {"bar": "met", "least_change_taken_as_resolved": "12%"}, "Young's modulus": {"bar": "missed, with an error in a change of 21% (23% among films), against a bar of 11% and 64% for predicting no change", "least_change_taken_as_resolved": "26%"}, "refractive index": {"bar": "missed, with an error in a change of 4.1% among films, against a bar of 3.5% and 19% for predicting no change", "least_change_taken_as_resolved": "7%"}, "dielectric constant κ": {"bar": "missed, with an error in a change of 37% (45% among films), against a bar of 15% and 90% for predicting no change", "least_change_taken_as_resolved": "45%"}, "Tauc gap": {"bar": "missed, with an error in a change of 23%, against a bar of 9% and 39% for predicting no change", "least_change_taken_as_resolved": "26%"}, "mean bond length": {"bar": "missed, with an error in a change of 2.7% among films, against a bar of 2% and 22% for predicting no change", "least_change_taken_as_resolved": "4%"}, "mean coordination number": {"bar": "missed, with an error in a change of 13% (15% among films), against a bar of 10% and 69% for predicting no change", "least_change_taken_as_resolved": "17%"}}}, "atoms_in_the_cell": {"Al": 4, "N": 50, "O": 9, "Si": 39}, "density_g_per_cm3": 2.943, "youngs_modulus_gpa": 223.592, "mean_coordination": 4.023, "mean_bond_length_angstrom": 1.746, "formation_energy_ev_per_atom": -1.339, "bulk_modulus_gpa": 149.095, "shear_modulus_gpa": 89.433, "failures": [], "structure_from_the_learned_potential": {"cubic_cell_side_angstrom": 10.502, "positions_angstrom": {"Al": [[1.553, 1.516, 1.27], [9.166, 3.608, 1.933], [5.723, 0.701, 4.848], [1.128, 5.407, 3.019]], "N": [[3.807, 8.009, 1.984], [3.015, 9.654, 5.93], [3.041, 4.293, 8.414], [0.591, 10.432, 6.942], [5.911, 10.082, 6.231], [7.396, 4.206, 2.51], [6.336, 6.934, 6.046], [1.469, 5.735, 6.613], [1.955, 1.409, 4.794], [5.257, 5.965, 3.529], [7.768, 6.968, 2.582], [4.472, 9.274, 9.97], [1.818, 4.286, 4.323], [7.01, 4.718, 5.459], [6.508, 0.392, 8.897], [2.308, 5.541, 1.624], [7.185, 8.294, 8.133], [4.487, 8.019, 7.489], [4.414, 4.343, 0.504], [2.839, 2.729, 2.358], [4.257, 0.507, 3.82], [2.72, 6.771, 4.332], [0.188, 3.864, 8.165], [10.057, 5.512, 1.879], [6.653, 2.212, 4.641], [3.574, 6.795, 9.984], [4.209, 5.03, 5.992], [2.049, 8.544, 8.469], [5.559, 5.671, 8.527], [9.145, 6.714, 6.704], [10.192, 1.279, 9.432], [10.358, 2.039, 6.136], [2.469, 1.722, 7.704], [8.355, 1.888, 2.236], [9.446, 0.15, 4.253], [7.451, 8.844, 0.129], [0.278, 2.531, 2.693], [1.688, 9.247, 3.511], [3.052, 0.368, 1.432], [8.679, 6.704, 10.28], [0.711, 6.171, 9.461], [5.603, 2.987, 7.338], [0.088, 6.671, 4.143], [5.504, 2.236, 1.978], [4.41, 2.058, 9.701], [1.472, 8.246, 0.672], [1.789, 2.909, 10.407], [8.618, 0.041, 7.164], [9.939, 8.908, 9.084], [6.107, 6.304, 0.849]], "O": [[9.811, 4.516, 5.574], [0.254, 0.218, 1.72], [5.625, 10.154, 1.343], [4.793, 8.392, 4.548], [9.706, 3.898, 0.075], [6.682, 2.914, 9.971], [8.178, 3.061, 7.072], [0.892, 8.119, 5.965], [9.928, 8.34, 2.257]], "Si": [[3.655, 8.203, 8.962], [9.943, 0.041, 8.372], [9.651, 0.476, 5.835], [1.433, 1.471, 6.496], [1.707, 9.16, 6.927], [4.954, 5.777, 10.198], [4.054, 1.429, 2.397], [9.674, 1.122, 2.935], [6.868, 3.142, 6.088], [1.668, 2.737, 3.726], [4.567, 4.463, 7.602], [4.085, 9.542, 1.134], [6.569, 5.668, 2.423], [0.128, 2.843, 9.56], [6.955, 2.588, 2.911], [2.842, 4.016, 1.117], [2.746, 7.06, 0.963], [5.576, 5.626, 5.162], [4.594, 8.986, 6.075], [6.1, 9.848, 10.263], [0.79, 9.18, 1.998], [2.622, 5.337, 5.38], [9.965, 5.616, 0.089], [2.94, 2.6, 8.984], [1.448, 5.075, 8.198], [5.946, 7.174, 7.688], [5.88, 2.01, 8.784], [9.45, 6.885, 2.778], [7.052, 9.966, 7.512], [8.422, 8.158, 9.343], [9.748, 3.411, 6.777], [4.162, 7.327, 3.501], [0.83, 7.971, 9.541], [7.783, 6.082, 6.133], [2.733, 10.445, 4.404], [7.458, 7.337, 0.9], [5.344, 2.914, 0.414], [10.409, 6.03, 5.86], [1.389, 7.854, 4.45]]}}, "structure_relaxed_by_dft": {"cubic_cell_side_angstrom": 10.493, "positions_angstrom": {"Al": [[1.548, 1.523, 1.283], [9.159, 3.598, 1.93], [5.726, 0.69, 4.842], [1.122, 5.411, 3.024]], "N": [[3.808, 8.004, 1.985], [3.014, 9.633, 5.924], [3.035, 4.29, 8.412], [0.589, 10.425, 6.932], [5.906, 10.067, 6.227], [7.396, 4.203, 2.503], [6.331, 6.928, 6.04], [1.471, 5.725, 6.611], [1.963, 1.401, 4.782], [5.242, 5.946, 3.523], [7.757, 6.96, 2.591], [4.466, 9.276, 9.971], [1.801, 4.278, 4.322], [7.009, 4.708, 5.449], [6.501, 0.393, 8.889], [2.297, 5.542, 1.624], [7.176, 8.294, 8.131], [4.481, 8.0, 7.488], [4.416, 4.345, 0.507], [2.854, 2.742, 2.358], [4.263, 0.499, 3.811], [2.707, 6.757, 4.317], [0.188, 3.862, 8.162], [10.047, 5.511, 1.88], [6.658, 2.2, 4.625], [3.574, 6.792, 9.973], [4.201, 5.02, 5.987], [2.044, 8.547, 8.47], [5.559, 5.659, 8.519], [9.132, 6.736, 6.707], [10.176, 1.279, 9.425], [10.35, 2.04, 6.118], [2.482, 1.728, 7.679], [8.349, 1.882, 2.225], [9.446, 0.137, 4.24], [7.443, 8.843, 0.13], [0.289, 2.512, 2.679], [1.683, 9.232, 3.504], [3.044, 0.373, 1.441], [8.673, 6.706, 10.282], [0.706, 6.171, 9.459], [5.6, 2.982, 7.322], [0.077, 6.666, 4.147], [5.503, 2.241, 1.973], [4.409, 2.067, 9.687], [1.475, 8.248, 0.67], [1.784, 2.909, 10.399], [8.609, 0.04, 7.152], [9.926, 8.901, 9.07], [6.104, 6.303, 0.849]], "O": [[9.793, 4.527, 5.586], [0.246, 0.216, 1.709], [5.625, 10.156, 1.352], [4.787, 8.374, 4.551], [9.699, 3.893, 0.082], [6.684, 2.922, 9.958], [8.171, 3.048, 7.066], [0.891, 8.107, 5.967], [9.919, 8.33, 2.25]], "Si": [[3.652, 8.202, 8.959], [9.932, 0.039, 8.361], [9.636, 0.476, 5.823], [1.435, 1.466, 6.479], [1.707, 9.153, 6.924], [4.955, 5.775, 10.186], [4.058, 1.433, 2.395], [9.663, 1.112, 2.922], [6.868, 3.134, 6.071], [1.674, 2.731, 3.721], [4.564, 4.456, 7.597], [4.082, 9.539, 1.147], [6.559, 5.661, 2.422], [0.125, 2.844, 9.554], [6.954, 2.585, 2.899], [2.843, 4.02, 1.115], [2.748, 7.057, 0.961], [5.57, 5.615, 5.159], [4.594, 8.968, 6.08], [6.094, 9.85, 10.26], [0.789, 9.173, 1.996], [2.617, 5.327, 5.374], [9.952, 5.613, 0.094], [2.935, 2.597, 8.974], [1.448, 5.076, 8.199], [5.948, 7.164, 7.681], [5.881, 2.011, 8.77], [9.435, 6.882, 2.783], [7.046, 9.957, 7.505], [8.411, 8.15, 9.337], [9.742, 3.404, 6.777], [4.157, 7.314, 3.499], [0.824, 7.968, 9.536], [7.786, 6.077, 6.112], [2.74, 10.424, 4.393], [7.452, 7.342, 0.912], [5.345, 2.92, 0.414], [10.398, 6.04, 5.872], [1.383, 7.848, 4.448]]}}, "run_times": ["melt and quench on the learned potential PET-MAD-S 1.6 (with VASP's single points, to correct its pressure), 6 runs (100 to 102 atoms): 3,548 to 8,626 s each on 4 vCPUs (AMD EPYC, Intel Xeon).", "r²SCAN+rVV10 relaxation in VASP, 6 runs (100 to 102 atoms): 256 to 496 s each on 16 vCPUs (AMD EPYC).", "r²SCAN response to a field in VASP, 4 runs (100 to 102 atoms): 509 to 1,233 s each on 16 vCPUs (AMD EPYC).", "r²SCAN+rVV10 force constants in VASP, 4 runs (100 to 102 atoms): 323 to 693 s each on 16 vCPUs (AMD EPYC, Intel Xeon).", "r²SCAN+rVV10 elastic constants in VASP, 6 runs (100 to 102 atoms): 568 to 1,482 s each on 16 vCPUs (AMD EPYC).", "HSE06 levels in VASP, 4 runs (100 to 102 atoms): 83 to 260 s each on 16 vCPUs (AMD EPYC, Intel Xeon).", "r²SCAN optical spectrum in VASP, 4 runs (100 to 102 atoms): 283 to 503 s each on 16 vCPUs (AMD EPYC, Intel Xeon)."]}